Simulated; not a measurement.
{"formula": "SrCo2SbN", "space_group": "Cmcm", "property": "Mössbauer parameters", "of": {"nucleus": "121Sb"}, "method": {"name": "r²SCAN", "program": "dft", "known_error": "In our tests its isomer shifts missed 16 measured ones by 0.5 mm/s on average, and its quadrupole couplings missed 83 measured ones of various elements, three of them Sb's, by 10% in the median."}, "notes": ["The parameters are for atoms at rest. Velocities are for the γ ray of 37.13 keV. The coupling is eQVzz, for the ground level's tabulated quadrupole moment Q of −543 mb (Stone, IAEA, INDC(NDS)-0833, 2021).", "The hyperfine field rests on the calculated magnetic order, leaves out its orbital and dipolar parts, and isn't given as a value. At Sb in Pd₂MnSb it was 15% too large (Phys. Rev. C 13, OSTI 7362589).", "The isomer shift is against InSb, from the density at the nucleus by a straight line that is fitted to the measured shifts of 16 sites. In our tests that line put InSb itself at +0.47 mm/s, and not at zero. How well it ranks similar crystals hasn't been tested.", "Spin–orbit coupling is left out, which can move the gradients at and beside Sb. In our tests it moved some heavy elements' by next to nothing, and Bi's in Bi₂Se₃ by over half.", "The gradients are those of the magnetic state, whose order, uneven filling of the orbitals or slight distortion can give a site a gradient or an asymmetry that the structure's symmetry forbids.", "The remaining notes are on the crystal's structure and ground state.", "r²SCAN can give a metal moments that are too large, or that the real one lacks, and can choose the wrong order.", "r²SCAN puts the magnetic metals Cr, Fe and Co too low in energy beside many of their compounds, so this crystal's energy above the hull may be too high."], "caution": "The crystal's structure or ground state is in some doubt; see the notes after the results.", "structure": {"cell": {"a": 4.136, "b": 11.757, "c": 6.935}, "sites": [["Sr", "4c", 0, 0.4482, 0.25], ["Co", "8f", 0, 0.1424, 0.0653], ["Sb", "4c", 0, 0.7277, 0.25], ["N", "4a", 0, 0, 0]], "relaxed_in": "r²SCAN", "starting_structure": "a calculated one from the Alexandria database"}, "values": {"sites": {"Sb": {"isomer_shift_mm_per_s": 1.98, "quadrupole_coupling_mm_per_s": 1.6, "Vzz_1e21_V_per_m2": -3.65, "asymmetry": 0.21, "Vzz_axis": "along a", "contact_hyperfine_field_T": null}}}, "ground_state": {"method": "r²SCAN", "program": "dft", "energy_above_hull_meV_per_atom": 66, "magnetic_order": "antiferromagnetic"}, "notes_on_the_results": {"notes": ["At Sb the calculation gives a contact hyperfine field of size 10.1 T.", "By Löwdin's projections, Sb's valence shell holds 1.53 s and 3.81 p electrons, of which the p orbital along the axis of Vzz holds 1.30 electrons, and the two across it 1.26 each on average. These counts move charge from anions to cations, so they compare only between sites with like neighbours, and to about 0.03 electron. In our tests an imbalance of under 0.2 electron followed the gradient poorly. In a few test crystals an s electron was worth about −19 mm/s of shift, and a p electron +1.", "The remaining notes are on the crystal's structure and ground state.", "In its magnetic order, a distortion strains the crystal by up to 0.4% and shifts atoms by up to 0.03 Å, which is averaged out in the structure that is given."]}, "run_times": {"this_property": ["r²SCAN single point with electric field gradients, 2 runs (20 atoms, spin-polarised): 82 s (280 k-points) and 2.5 min (560 k-points) on 16 vCPUs (AMD EPYC).", "r²SCAN single point (20 atoms, 336 k-points, spin-polarised): 2.1 min on 16 vCPUs (AMD EPYC).", "Together these used 95 vCPU-minutes."]}}